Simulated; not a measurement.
{"formula": "Bi3TaO7", "space_group": "C222_1", "property": "dielectric response", "method": {"name": "r²SCAN perturbation theory, at 0 K", "program": "dft", "known_error": "In our tests of r²SCAN on salts of Pb or Bi, without spin–orbit coupling, no electronic permittivity under 10 was compared with a measurement."}, "notes": ["The indices and the reflectance, at normal incidence, hold well below the gap and above the vibrations, and the polarisability is by Clausius and Mossotti's relation. A single permittivity is a mean over directions, and the single index and the reflectance follow from the mean electronic permittivity. The principal indices are listed lowest first, and the birefringence is their spread.", "Tensors have x along a and y in the plane of a and b, and a Born tensor is that of the atom at its site's listed position, with a row for each direction of the field. An element's sites are numbered in the structure's order.", "The listed frequencies are harmonic, at Γ and transverse, with each degenerate set given once, and a negative one is imaginary. Stability away from Γ wasn't calculated.", "The remaining notes are on the crystal's structure and ground state.", "With spin–orbit coupling a gap in r²SCAN is usually too narrow, so it needn't be nearer the real one than the gap without."], "caution": "The crystal's structure or ground state is in some doubt; see the notes after the results.", "structure": {"cell": {"a": 7.876, "b": 10.931, "c": 7.608}, "sites": [["Bi", "4a", 0.0475, 0, 0], ["Bi", "8c", 0.2388, 0.2553, 0.7573], ["Ta", "4a", 0.5052, 0, 0], ["O", "4b", 0, 0.1354, 0.25], ["O", "4b", 0, 0.5527, 0.25], ["O", "4b", 0, 0.863, 0.25], ["O", "8c", 0.161, 0.3701, 0.0518], ["O", "8c", 0.2027, 0.3855, 0.4612]], "relaxed_in": "r²SCAN", "starting_structure": "a calculated one from the Alexandria database"}, "values": {"static_permittivity": null, "electronic_permittivity": 6.01, "ionic_permittivity": null, "refractive_index": 2.45, "principal_refractive_indices": [2.432, 2.441, 2.482], "birefringence": 0.05, "reflectance_below_the_gap": 0.177, "electronic_polarisability_Å3_per_formula_unit": 24.5, "static_permittivity_tensor": null, "electronic_permittivity_tensor": [[5.91, 0, 0], [0, 6.16, 0], [0, 0, 5.96]], "born_charges_e": [{"site": "Bi1", "mean": 4.5, "tensor": [[3.27, 0, 0], [0, 4.74, 0.07], [0, -0.02, 5.49]]}, {"site": "Bi2", "mean": 4.87, "tensor": [[4.89, 0.78, -0.72], [0.67, 5.22, -0.08], [-0.28, -0.1, 4.51]]}, {"site": "Ta", "mean": 7.67, "tensor": [[7.6, 0, 0], [0, 7.46, 0.39], [0, 0.54, 7.96]]}, {"site": "O1", "mean": -3.21, "tensor": [[-3.46, 0, 0.32], [0, -3.17, 0], [0.51, 0, -3.0]]}, {"site": "O2", "mean": -3.36, "tensor": [[-1.83, 0, 0.11], [0, -2.3, 0], [0.15, 0, -5.95]]}, {"site": "O3", "mean": -3.14, "tensor": [[-3.65, 0, 0.56], [0, -3.19, 0], [0.52, 0, -2.58]]}, {"site": "O4", "mean": -3.07, "tensor": [[-2.71, 1.9, -0.66], [1.82, -3.65, 0.71], [-0.63, 0.85, -2.86]]}, {"site": "O5", "mean": -3.03, "tensor": [[-3.15, 0.68, 0.22], [0.6, -3.34, -0.58], [0.31, -0.85, -2.61]]}], "infrared_active_frequencies_cm-1": [-150, -82, -56, 55, 56, 58, 66, 72, 74, 95, 100, 117, 117, 122, 135, 142, 146, 153, 164, 181, 185, 186, 199, 214, 217, 236, 237, 270, 276, 302, 309, 321, 331, 331, 336, 340, 381, 393, 418, 419, 460, 465, 509, 541, 559, 595, 596, 659, 858], "permittivity_that_each_adds": null, "other_optical_frequencies_cm-1": [66, 80, 96, 129, 149, 184, 207, 258, 272, 362, 392, 472, 527, 750], "highest_polar_longitudinal_frequency_cm-1": 861}, "ground_state": {"method": "r²SCAN", "program": "dft", "energy_above_hull_meV_per_atom": 20, "magnetic_order": "none"}, "notes_on_the_results": {"notes": ["The static permittivity is too unsure to count as a result. A vibration at Γ is imaginary, at 150i cm⁻¹, so in r²SCAN the crystal would distort, unless zero-point motion or heat holds it. The ions' response holds only at a minimum. Moving the atoms along the vibration at 150i cm⁻¹ would lower the space group to P2_1. From the electrons and the real vibrations alone, the static permittivity would be 47.4 along a, 68.2 along b and 59.3 along c, with a mean of 58.3. That leaves out a polar vibration that came out imaginary or at zero, so a real crystal's value may be far higher for a field along that vibration's dipole.", "The lowest optical vibration's kinetic energy is 82% O and 18% Bi, and the highest one's 100% O.", "By site, the lowest vibration's kinetic energy is 72% O1 and 17% Bi1.", "The remaining notes are on the crystal's structure and ground state.", "The crystal lies 20 meV per atom above another structure of this formula, one built by analogy with a form of Gd₃TaO₇, in space group P-1.", "Without spin–orbit coupling, a wide gap in r²SCAN of an oxide of Bi is typically within about 10% of the measured edge of absorption."]}, "run_times": {"this_property": ["r²SCAN DFPT Γ-point phonons, permittivity and Born charges with their ground state (22 atoms, 48 k-points, further k-points of its own for the field's response): 7.7 min on 4 vCPUs (Intel Xeon 6975P-C)."]}}